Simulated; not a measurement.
{"formula": "RbAuZrTe3", "space_group": "P2_1/m", "property": "refractive index and optical absorption", "method": {"name": "r²SCAN with spin–orbit coupling, by independent particles, with the shift that would give HSE06's gap without the coupling, and without excitons, local fields or phonons", "program": "dft", "known_error": "In our tests it missed 15 measured gaps of compounds of Tl, Pb or Bi by 0.4 eV on average, mostly too low, and eight refractive indices were 4% too high."}, "notes": ["Each transition is smeared by 0.1 eV, which limits how well an onset is placed.", "The remaining notes are on the crystal's structure and ground state.", "The ground state's two gaps alone don't show whether spin–orbit coupling has inverted the bands.", "Without spin–orbit coupling, a narrow gap in r²SCAN+rVV10 of a compound of Sb, Te, Hg or Tl can be too wide as well as too narrow."], "caution": "Some of these results are doubtful; see the notes after them.", "structure": {"cell": {"a": 8.987, "b": 4.203, "c": 10.866, "beta": 112.52}, "sites": [["Rb", "2e", 0.239, 0.25, 0.2134], ["Au", "2e", 0.4159, 0.25, 0.8898], ["Zr", "2e", 0.7974, 0.25, 0.3281], ["Te", "2e", 0.4114, 0.25, 0.6384], ["Te", "2e", 0.7609, 0.25, 0.0576], ["Te", "2e", 0.9544, 0.25, 0.6262]], "relaxed_in": "r²SCAN+rVV10", "starting_structure": "a calculated one from the Alexandria database"}, "values": {"refractive_index_at_long_wavelengths": 3.23, "electronic_permittivity": 10.4, "refractive_index_at_589_nm": 3.53, "refractive_index_at_589_nm_by_polarisation": {"at 8° from a": 3.19, "along b": 3.44, "nearly perpendicular to the ab plane": 3.94}, "birefringence_at_long_wavelengths": 0.625, "birefringence_at_589_nm": 0.752, "abbe_number": null, "onset_of_direct_absorption_at_1_per_μm_eV": 0.72, "onset_above_band_gap_eV": 0.34, "onset_of_direct_absorption_at_10_per_μm_eV": 1.91, "direct_absorption_at_589_nm_per_μm": 15, "efficiency_of_an_ideal_solar_cell_0.5_μm_thick_by_direct_absorption_percent": 7.6}, "ground_state": {"method": "r²SCAN+rVV10", "program": "dft", "energy_above_hull_meV_per_atom": 0, "magnetic_order": "none"}, "notes_on_the_results": {"notes": ["Every transition is moved up by 0.31 eV, which without the coupling would make the least direct gap 0.59 eV, as in HSE06. The coupling narrows r²SCAN's least direct gap by 0.08 eV, to 0.20 eV, which the shift makes 0.51 eV. It narrows r²SCAN's band gap by 0.09 eV, and the same change turns the 0.47 eV in HSE06 into 0.38 eV.", "Some polarisation reaches 1 per μm at 0.65 eV, and at 1.12 eV all of them do, a spread of 0.47 eV. The first polarisation lies along b and the last at 29° from c, 90° apart.", "Up to 8 eV, the mean ε₂, smoothed by 0.1 eV, has peaks of 9.6 at 2.9 eV and 9.8 at 4.2 eV.", "Light of 589 nm lies above the direct gap, so the index there is the real part of a complex one, which we haven't tested and which can change fast with the wavelength. The mean index rises by 0.1177 from 656 to 486 nm, for an Abbe number of 21.5, which doesn't count, since the crystal absorbs at or near those wavelengths.", "Sunlight (AM1.5G) offers 67.1 mA/cm² above the band gap of 0.38 eV, of which a film 500 nm thick on a mirror, with no reflection at its front, absorbs 59.4 by direct transitions. With only the radiative loss of a perfect absorber with that gap, a film's efficiency would be 7.6%. That is as uncertain as the absorption near the edge.", "Without the coupling, by the same functional and shift, absorption would reach 1 per μm at 0.83 eV, which is 0.36 eV above its band gap of 0.47 eV; the spread between polarisations would be 0.61 eV; at 589 nm the absorption would be 12 per μm and the index 3.53; a film's efficiency would be 10.7%.", "The shift exceeds the unshifted direct gap with the coupling, so the strength of the absorption near the edge is uncertain.", "The onsets share the error of HSE06's gap. In our tests on 27 semiconductors to which it gave under 1 eV, HSE06 missed the measured gap by 0.2 eV on average."]}, "run_times": {"this_property": ["r²SCAN single point, 2 runs (12 atoms): 16 s (30 k-points) and 39 s (120 k-points) on 4 vCPUs (Intel Xeon).", "r²SCAN single point with band energies, 2 runs (12 atoms, 60 k-points): 6 s (bands at 30 k-points) and 9 s (bands at 120 k-points) on 16 vCPUs (AMD EPYC).", "r²SCAN single point with band energies (12 atoms, 60 k-points, bands at 10 k-points): 22 s on 4 vCPUs (Intel Xeon).", "HSE06 single point with band energies, 3 runs (12 atoms, 48 k-points): from 35 s (bands at 10 k-points) to 70 s (bands at 11 k-points) on 32 vCPUs (Intel Xeon), summing to 2.4 min.", "r²SCAN+SOC single point with band energies (12 atoms, 48 k-points, with a search for the band edges over many further k-points): 28 s on 16 vCPUs (Intel Xeon).", "r²SCAN+SOC ground state and band symmetries (12 atoms, 96 k-points): 91 s on 16 vCPUs (AMD EPYC).", "r²SCAN+SOC single point with independent-particle optics (12 atoms, 72 k-points, 576-point k-mesh for the optics, 328 bands): 9.8 min on 16 vCPUs (Intel Xeon).", "r²SCAN single point with independent-particle optics (12 atoms, 72 k-points, 576-point k-mesh for the optics, 164 bands): 69 s on 16 vCPUs (Intel Xeon).", "r²SCAN single point with independent-particle optics (12 atoms, 100 k-points, 50-point k-mesh for the optics, 164 bands, k·p interpolation between the k-points): 2.2 min on 4 vCPUs (Intel Xeon).", "Together these used 5.0 vCPU-hours."]}}